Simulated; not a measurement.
{"formula": "TiRhBi", "space_group": "F-43m", "property": "phonon spectrum", "method": {"name": "harmonic phonons by finite displacements in r²SCAN", "program": "The DFT code for the forces and phonopy 4.13 for the interpolation, with our own scripts for the force constants and sums", "known_error": "In our tests of r²SCAN on insulators without moments, the highest optical frequency at Γ, without any longitudinal shift, was typically 1.3% from the measured one (91 crystals) and the entropy at 298 K 1.2% (62), with nine in ten within about 6 and 4%, but one soft polar mode was 30% too low."}, "notes": ["The force constants are from frozen waves at 8 distinct wavevectors, on a superlattice that is at least 17 Å across.", "The LO–TO splitting is from Born charges and ε∞ found by perturbation theory with r²SCAN.", "The optical frequencies at Γ are without the shift of the longitudinal modes.", "The sums over the modes are given whether or not the crystal survives to each temperature, and leave out anharmonicity and thermal expansion.", "An instability between the calculated wavevectors could be missed, as could a weak one to a uniform strain.", "The Debye temperature is that of a Debye spectrum with the same mean frequency, and can lie far from the usual one, which rests on the sound waves.", "The dispersion's lines are in the reciprocal axes of the conventional cell, and run from Γ up to the wave that doubles the primitive cell. A point with * is interpolated, which is least sure for the lowest branches, and can make a real mode imaginary. At ζ = 0 the longitudinal modes have their shift for that direction.", "The vibrations are calculated without spin–orbit coupling, which can shift them with such heavy atoms."], "caution": "The crystal's structure or ground state is in some doubt; see the notes after the results.", "values": {"has_imaginary_modes": false, "highest_frequency_cm-1": 257, "optical_frequencies_at_gamma_cm-1": [179, 179, 179, 208, 208, 208], "highest_longitudinal_frequency_at_gamma_cm-1": 251, "frequencies_at_zone_boundary_cm-1": {"X": [63, 63, 104, 183, 183, 197, 222, 222, 233], "L": [75, 75, 122, 179, 179, 180, 202, 202, 257]}, "dispersion_cm-1": {"(ζ, 0, 0)": {"ζ = 0": [0, 0, 0, 179, 179, 179, 208, 208, 251], "ζ = 1/4*": [27, 27, 59, 174, 181, 181, 210, 210, 250], "ζ = 1/2": [48, 48, 104, 165, 184, 184, 214, 214, 246], "ζ = 3/4*": [59, 59, 109, 182, 184, 184, 219, 219, 239], "ζ = 1": [63, 63, 104, 183, 183, 197, 222, 222, 233]}, "(ζ, ζ, 0)": {"ζ = 0": [0, 0, 0, 179, 179, 179, 208, 208, 251], "ζ = 1/4*": [40, 41, 77, 176, 177, 183, 204, 212, 252], "ζ = 1/2": [70, 72, 112, 166, 174, 195, 202, 220, 249], "ζ = 3/4*": [71, 78, 106, 170, 181, 197, 211, 223, 241], "ζ = 1": [63, 63, 104, 183, 183, 197, 222, 222, 233]}, "(ζ, ζ, ζ)": {"ζ = 0": [0, 0, 0, 179, 179, 179, 208, 208, 251], "ζ = 1/8*": [25, 25, 51, 179, 179, 180, 207, 207, 252], "ζ = 1/4": [49, 49, 91, 179, 179, 180, 205, 205, 255], "ζ = 3/8*": [67, 67, 115, 179, 179, 180, 203, 203, 257], "ζ = 1/2": [75, 75, 122, 179, 179, 180, 202, 202, 257]}}, "density_of_states": {"bin_width_cm-1": 20, "percent_of_modes": [0, 1, 4, 15, 3, 10, 0, 0, 16, 18, 19, 4, 10]}, "mean_frequency_cm-1": 161, "mean_frequency_by_element_cm-1": {"Ti": 208, "Rh": 163, "Bi": 112}, "debye_temperature_of_the_mean_frequency_K": 309, "widest_gap_cm-1": 40, "branch_groups": [{"branches": 3, "range_cm-1": [0, 122], "kinetic_energy_percent": {"Bi": 73, "Rh": 22}}, {"branches": 5, "range_cm-1": [162, 224], "kinetic_energy_percent": {"Rh": 44, "Ti": 41, "Bi": 15}}, {"branches": 1, "range_cm-1": [233, 257], "kinetic_energy_percent": {"Ti": 77, "Rh": 17}}], "zero_point_energy_meV_per_atom": 30.0, "vibrational_free_energy_meV_per_atom": {"50 K": 29, "100 K": 25, "200 K": 5, "298 K": -25, "600 K": -163, "1000 K": -405}, "vibrational_entropy_J_per_K_mol_atoms": {"50 K": 3.9, "100 K": 11.9, "200 K": 25.4, "298 K": 34.6, "600 K": 51.5, "1000 K": 64.1}, "isochoric_heat_capacity_J_per_K_mol_atoms": {"50 K": 7.3, "100 K": 16.1, "200 K": 22.0, "298 K": 23.6, "600 K": 24.6, "1000 K": 24.8}, "isochoric_specific_heat_at_298_K_J_per_g_K": 0.196, "mean_on_site_force_constant_N_per_m": {"Ti": 126, "Rh": 179, "Bi": 190}, "rms_displacement_along_one_axis_at_298_K_Å": {"Ti": 0.077, "Rh": 0.076, "Bi": 0.075}, "rms_displacement_along_one_axis_at_0_K_Å": {"Ti": 0.043, "Rh": 0.035, "Bi": 0.03}}, "structure": {"cell": {"a": 6.231}, "sites": [["Ti", "4a", 0, 0, 0], ["Rh", "4c", 0.25, 0.25, 0.25], ["Bi", "4b", 0.5, 0.5, 0.5]], "relaxed_in": "r²SCAN", "starting_structure": "a calculated one from the Open Quantum Materials Database"}, "ground_state": {"method": "r²SCAN", "program": "dft", "energy_above_hull_meV_per_atom": 0, "magnetic_order": "none"}, "notes_on_the_results": {"notes": ["The zone's boundary is listed only where a wave doubles the cell. The softest mode there has 67% of its kinetic energy on Bi and 28% on Rh, and moves the atoms mostly across the wavevector.", "The remaining notes are on the crystal's structure and ground state.", "Spin–orbit coupling narrows the gap in r²SCAN little, if at all. In our tests on such compounds of Pb, Bi or Po, that gap was typically 20 to 30% narrower than HSE06's, which may itself be too wide."]}, "run_times": {"this_property": ["r²SCAN single point, 3 runs (3 atoms, 1,024 k-points): 7 to 25 s each on 4 vCPUs (AMD EPYC), summing to 53 s.", "r²SCAN single point, 21 runs: from 15 s (6 atoms, 512 k-points) to 46 s (12 atoms, 256 k-points) on 16 vCPUs (AMD EPYC), summing to 9.2 min.", "r²SCAN DFPT permittivity and Born charges with their ground state (3 atoms, 6×6×6 k-mesh, further k-points of its own for the field's response): 9 s on 4 vCPUs (AMD EPYC).", "phonopy, phonon spectrum and thermal properties from given force constants (3 atoms): 2 s on 4 vCPUs (Intel Xeon).", "phonopy, phonon density of states from given force constants (3 atoms): 2 s on 4 vCPUs (Intel Xeon).", "phonopy, phonon dispersion from given force constants (3 atoms): 2 s on 4 vCPUs (AMD EPYC).", "Together these used 2.5 vCPU-hours."]}}